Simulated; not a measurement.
{"formula": "C6H6ClN5", "space_group": "P2_1", "property": "electric field gradients and quadrupole couplings", "method": {"name": "r²SCAN+rVV10", "program": "dft", "known_error": "In our tests on 74 crystals, 83 quadrupole couplings of various elements lay typically 10% from the measured ones, and within 25% four times in five, though small ones can be far off."}, "notes": ["The gradients are for atoms at rest. Vzz is the tensor's principal value of largest size. A coupling is the size of eQVzz/h, for the isotope's tabulated quadrupole moment Q (Stone, IAEA, INDC(NDS)-0833, 2021). A site's number counts its element's sites in the structure's order.", "Our tests had no ²H, and no ¹⁴N in a molecule. Where water or a CH₃, NH₃ or NH₄ group turns, a measured coupling is an average, and can be far smaller.", "The remaining notes are on the crystal's structure and ground state.", "In a crystal of molecules, the gap in r²SCAN+rVV10 was typically 35 to 45% narrower than by G₀W₀ in our tests."], "caution": "Some of these results are doubtful; see the notes after them.", "values": {"sites": {"C1": {"Vzz_1e21_V_per_m2": 2.81, "asymmetry": 0.19}, "C2": {"Vzz_1e21_V_per_m2": -3.47, "asymmetry": 0.86}, "C3": {"Vzz_1e21_V_per_m2": -1.9, "asymmetry": 0.26}, "C4": {"Vzz_1e21_V_per_m2": 3.39, "asymmetry": 0.47}, "C5": {"Vzz_1e21_V_per_m2": 3.2, "asymmetry": 0.32}, "C6": {"Vzz_1e21_V_per_m2": -3.65, "asymmetry": 0.81}, "H1": {"Vzz_1e21_V_per_m2": 2.72, "asymmetry": 0.07, "isotope": "2H", "quadrupole_coupling_size_MHz": 0.188, "highest_NQR_line_MHz": 0.144}, "H2": {"Vzz_1e21_V_per_m2": 2.75, "asymmetry": 0.07, "isotope": "2H", "quadrupole_coupling_size_MHz": 0.19, "highest_NQR_line_MHz": 0.146}, "H3": {"Vzz_1e21_V_per_m2": 2.27, "asymmetry": 0.19, "isotope": "2H", "quadrupole_coupling_size_MHz": 0.157, "highest_NQR_line_MHz": 0.125}, "H4": {"Vzz_1e21_V_per_m2": 2.25, "asymmetry": 0.18, "isotope": "2H", "quadrupole_coupling_size_MHz": 0.156, "highest_NQR_line_MHz": 0.124}, "H5": {"Vzz_1e21_V_per_m2": 2.6, "asymmetry": 0.07, "isotope": "2H", "quadrupole_coupling_size_MHz": 0.18, "highest_NQR_line_MHz": 0.138}, "H6": {"Vzz_1e21_V_per_m2": 2.77, "asymmetry": 0.05, "isotope": "2H", "quadrupole_coupling_size_MHz": 0.191, "highest_NQR_line_MHz": 0.146}, "N1": {"Vzz_1e21_V_per_m2": -9.11, "asymmetry": 0.59, "isotope": "14N", "quadrupole_coupling_size_MHz": 4.5, "highest_NQR_line_MHz": 4.04}, "N2": {"Vzz_1e21_V_per_m2": 4.71, "asymmetry": 0.58, "isotope": "14N", "quadrupole_coupling_size_MHz": 2.33, "highest_NQR_line_MHz": 2.08}, "N3": {"Vzz_1e21_V_per_m2": -9.65, "asymmetry": 0.37, "isotope": "14N", "quadrupole_coupling_size_MHz": 4.77, "highest_NQR_line_MHz": 4.02}, "N4": {"Vzz_1e21_V_per_m2": -9.24, "asymmetry": 0.29, "isotope": "14N", "quadrupole_coupling_size_MHz": 4.56, "highest_NQR_line_MHz": 3.75}, "N5": {"Vzz_1e21_V_per_m2": 2.04, "asymmetry": 0.32, "isotope": "14N", "quadrupole_coupling_size_MHz": 1.01, "highest_NQR_line_MHz": 0.836}, "Cl": {"Vzz_1e21_V_per_m2": -3.7, "asymmetry": 0.5, "Vzz_axis": "at 87° to the line to its nearest atom, an H", "isotope": "35Cl", "quadrupole_coupling_size_MHz": 7.31, "highest_NQR_line_MHz": 3.8}}}, "structure": {"cell": {"a": 4.749, "b": 7.603, "c": 10.567, "beta": 90.74}, "sites": [["C", "2a", -0.0027, 0, 0.1811], ["C", "2a", 0.0682, 0.1639, 0.136], ["C", "2a", 0.0895, 0.7596, 0.3365], ["C", "2a", 0.1462, 0.9326, 0.2852], ["C", "2a", 0.3587, 0.0333, 0.3421], ["C", "2a", 0.4183, 0.1968, 0.2939], ["H", "2a", 0.0374, 0.723, 0.9448], ["H", "2a", 0.1703, 0.4277, 0.8663], ["H", "2a", 0.2676, 0.1545, 0.773], ["H", "2a", 0.3288, 0.3793, 0.1553], ["H", "2a", 0.4219, 0.7831, 0.6664], ["H", "2a", 0.4755, 0.9845, 0.4233], ["N", "2a", 0.0908, 0.0013, 0.6337], ["N", "2a", 0.1147, 0.1489, 0.7005], ["N", "2a", 0.1232, 0.5226, 0.4429], ["N", "2a", 0.2394, 0.6814, 0.4273], ["N", "2a", 0.274, 0.2564, 0.1927], ["Cl", "2a", 0.4534, 0.615, 0.0886]], "relaxed_in": "r²SCAN+rVV10", "starting_structure": "a measured one from the Crystallography Open Database"}, "ground_state": {"method": "r²SCAN+rVV10", "program": "dft", "energy_above_hull_meV_per_atom": 275, "magnetic_order": "none"}, "notes_on_the_results": {"notes": ["By Löwdin's projections, Cl's p orbital along the axis of Vzz holds 1.96 electrons, and the two across it 1.87 each on average. These counts move charge from anions to cations, so they compare only between sites with like neighbours, and to about 0.03 electron. In our tests an imbalance of under 0.2 electron followed the gradient poorly.", "Where the asymmetry is near 1, Vzz's sign and axis say little."]}, "run_times": {"this_property": ["r²SCAN+rVV10 single point with electric field gradients (36 atoms, 96 k-points): 16 s on 16 vCPUs (AMD EPYC).", "r²SCAN+rVV10 single point (36 atoms, 96 k-points): 31 s on 16 vCPUs (AMD EPYC).", "Together these used 13 vCPU-minutes."]}}